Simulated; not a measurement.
{"formula": "LiAgPbCl6", "space_group": "P-31c", "property": "electric field gradients and quadrupole couplings", "method": {"name": "r²SCAN+rVV10", "program": "dft", "known_error": "In our tests on 74 crystals, 83 quadrupole couplings of various elements lay typically 10% from the measured ones, and within 25% four times in five, though small ones can be far off."}, "notes": ["The gradients are for atoms at rest. Vzz is the tensor's principal value of largest size. A coupling is the size of eQVzz/h, for the isotope's tabulated quadrupole moment Q (Stone, IAEA, INDC(NDS)-0833, 2021).", "Spin–orbit coupling is left out, which can move the gradients at and beside Pb. In our tests it moved some heavy elements' by next to nothing, and Bi's in Bi₂Se₃ by over half.", "We haven't compared a gradient at Pb with measurement, so the known error doesn't cover it.", "The remaining notes are on the crystal's structure and ground state.", "r²SCAN+rVV10 puts Cu's and Ag's filled d levels too high, so such a compound's gap is typically 1 to 2 eV too narrow, and can close."], "structure": {"cell": {"a": 6.418, "c": 11.894}, "sites": [["Li", "2c", "1/3", "2/3", 0.25], ["Ag", "2b", 0, 0, 0], ["Pb", "2d", "2/3", "1/3", 0.25], ["Cl", "12i", 0.0026, 0.3476, 0.1275]], "relaxed_in": "r²SCAN+rVV10", "starting_structure": "a calculated one from the Alexandria database"}, "values": {"sites": {"Li": {"Vzz_1e21_V_per_m2": -0.013, "asymmetry": 0.0, "isotope": "7Li", "quadrupole_coupling_size_MHz": 0.013, "highest_NQR_line_MHz": 0.006}, "Ag": {"Vzz_1e21_V_per_m2": -1.76, "asymmetry": 0.0}, "Pb": {"Vzz_1e21_V_per_m2": 1.63, "asymmetry": 0.0}, "Cl": {"Vzz_1e21_V_per_m2": 18.3, "asymmetry": 0.46, "Vzz_axis": "towards a neighbouring Pb", "isotope": "35Cl", "quadrupole_coupling_size_MHz": 36.1, "highest_NQR_line_MHz": 18.7}}}, "ground_state": {"method": "r²SCAN+rVV10", "program": "dft", "energy_above_hull_meV_per_atom": 38, "magnetic_order": "none"}, "notes_on_the_results": {"notes": ["By Löwdin's projections, Cl's p orbital along the axis of Vzz holds 1.61 electrons, and the two across it 1.93 each on average. These counts move charge from anions to cations, so they compare only between sites with like neighbours, and to about 0.03 electron. In our tests such counts followed large changes of a gradient, but not always those of about 10%."]}, "run_times": {"this_property": ["r²SCAN+rVV10 single point with electric field gradients (18 atoms, 144 k-points): 9 s on 16 vCPUs (Intel Xeon).", "r²SCAN+rVV10 single point (18 atoms, 144 k-points): 12 s on 16 vCPUs (Intel Xeon).", "Together these used 5.6 vCPU-minutes."]}}